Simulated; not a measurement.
{"property": "hyperfine couplings of a paramagnetic defect, as ESR and ENDOR would see them", "host": "diamond", "formula": "C", "defect": "Ge on a site of C next to a vacancy of C", "symbol": "Ge_C–v_C", "charge": -1, "spin_S": "1/2", "method": "Every coupling is calculated by DFT, and not measured, in the plane-wave PAW program VASP 6.6.1 (a patched build), with the tensors as in Szász, Hornos, Marsman and Gali (Phys. Rev. B 88, 075202). Each is under its method's name: the screened hybrid HSE06; DD-PBE0, an unscreened hybrid with a share of 1/ε∞ = 0.173 of exact exchange (with ε∞ from r²SCAN in our DFT code); the meta-GGA r²SCAN; or the GGA PBEsol. With less exact exchange a trapped carrier tends to spread further. The cell has 216 sites, on r²SCAN's lattice from our DFT code, with the Γ point alone, a cutoff of 400 eV and the PAW files C and Ge_d_GW. The starting structure and the spin came from an earlier search over sites, shapes and spins, in r²SCAN and HSE06 in our DFT code. That state was first relaxed more tightly in HSE06 in that program. HSE06 relaxed it at that spin, aiming at forces under 0.05 eV/Å. Each method was then made self-consistent at that one structure and spin, from HSE06's orbitals. The contact term includes VASP's perturbative term for the core's polarisation at C, which VASP finds with a GGA's potential in every method. It leaves out the frozen core's polarisation at Ge. The calculation is scalar-relativistic, with no spin–orbit coupling, and so has no g shift and no orbital term. It has no vibrations either. Nuclear spins, moments and abundances are from EasySpin's table, after Stone (IAEA INDC(NDS)-0658 and 0650).", "lab_check": "For nuclei other than transition-metal guests' own, the method passed its check against 73 measured couplings of 45 centres: HSE06's median error in a coupling's size was 7%, with 65 within 30%. DD-PBE0's was 7%, r²SCAN's 10% and PBEsol's 19%. HSE06's median error in 16 measured quadrupole couplings' sizes was 8%, and 58 of 71 centres had the point group of their source's model. Signs weren't checked, and many of the measured values were read from abstracts or from others' tables. Another 8 measured centres have no finished calculation.", "known_error": "In tests in HSE06 on a few centres, the largest coupling of the atom with the most spin changed by up to 7% in a cell twice as large (5 centres, in SiC, AlN, Si₃N₄ and HfO₂), by up to 3% with a higher cutoff and finer grids (9 centres), and by under 1% when relaxed further (10). In the first two of those tests, weaker couplings changed by up to 11% and 6%. All of those were at the Γ point. For five more centres in smaller cells of InGaZnO₄, In₂O₃ and ZnO, three of them at a mean-value point, the higher cutoff and finer grids changed none by over 4%. In narrower gaps the spin reaches further, and the errors are larger: for Se⁺ in Si, in PBEsol, 512 sites on a mesh changed the nearest Si's coupling by about 20%, and a weaker one by over a factor of two. Each PAW file was tested on a few small radicals or free ions, against all-electron X2C in PySCF in the same functional, with the coupling's operator by our own code. Each isotope below has VASP's error in a for the worst test with s-like spin, and for the worst with pure p or d spin, whose a comes from polarisation alone, where there was such a test. Those errors are percentages of the all-electron HSE06 value, and a positive one lies on the side away from zero. With p or d spin, much of r²SCAN's and PBEsol's difference from HSE06 in a is this error in the core's treatment, so b and the atoms' spins compare the functionals more fairly. The field gradients weren't tested in that way. Quadrupole couplings of B, Zn, Ga, Ge and In may be somewhat off. Searching 61 defects again, with three times the random moves, found a lower state at 7 of their 183 stable charges (4%).", "definitions": "Couplings are for H = S·A·I, with the state's whole spin S, and include the sign of the isotope's magnetic moment. The isotropic part a is the contact term. The axial part b is half of the dipolar principal value of largest size, so an axial tensor has a + 2b along its axis and a − b across it. At g = 2, 28.0 MHz splits a line by 1 mT. Vzz is the electric field gradient's principal value of largest size, and η is |Vxx − Vyy|/|Vzz|. In the methods other than HSE06, b and Vzz are from the principal values whose axes lie nearest to HSE06's. An atom's spin is the net spin, in electrons, of all the space that is nearer to it than to any other atom, so a vacancy's is shared among its neighbours. The parts by angular momentum are those within its PAW sphere, which misses much of a diffuse orbital and can take in some of a neighbour's. Places are in Å from the defect's middle. They and the axes are in the Cartesian frame of the primitive cell below. A small v is a vacancy.", "notes": ["In PBEsol a level is partly filled, or a filled one lies above an empty one, so there the state isn't a gapped ground state at this spin.", "The energy changes little in HSE06 as the spin is shared otherwise among its atoms, so a real centre may share it otherwise, or show an average."], "structure_in_HSE06": {"in_words": "One Ge lies about midway between a 4-fold site of C and a 4-fold site of C, both empty, with 6 C at 2.01 to 2.03 Å.", "atoms_as_element_x_y_z_spin": ["Ge 0.00 0.00 0.00 -0.01", "C -1.35 -1.37 -0.57 0.05", "C -1.35 0.57 1.37 0.05", "C 1.35 -0.57 -1.37 0.05", "C 1.35 1.37 0.57 0.05", "C 0.57 -1.38 1.38 0.26", "C -0.57 1.38 -1.38 0.26"]}, "spin_on_all_atoms_by_element": {"HSE06": {"C": 1.01, "Ge": -0.01}, "DD-PBE0": {"C": 1.0, "Ge": 0.0}, "r²SCAN": {"C": 1.01, "Ge": -0.01}, "PBEsol": {"C": 0.98, "Ge": 0.02}}, "isotopes": {"⁷³Ge": {"I": "9/2", "γ/2π_MHz/T": -1.49, "Q_barn": -0.19, "natural_abundance_percent": 7.73, "tests_on_radicals": {"with s-like spin": {"all_electron_a_in_HSE06_MHz": -209, "VASP's_error_percent": {"HSE06": -3, "r²SCAN": -4, "PBEsol": 0}}, "with pure p spin": {"all_electron_a_in_HSE06_MHz": -60.2, "VASP's_error_percent": {"HSE06": -12, "r²SCAN": -18, "PBEsol": 1}}, "VASP's_error_in_b_in_HSE06_percent": -1}}, "¹³C": {"I": "1/2", "γ/2π_MHz/T": 10.708, "natural_abundance_percent": 1.07, "tests_on_radicals": {"with s-like spin": {"all_electron_a_in_HSE06_MHz": 288, "VASP's_error_percent": {"HSE06": 1, "r²SCAN": 9, "PBEsol": 5}}, "with pure p spin": {"all_electron_a_in_HSE06_MHz": 83.2, "VASP's_error_percent": {"HSE06": 5, "r²SCAN": 40, "PBEsol": 19}}, "VASP's_error_in_b_in_HSE06_percent": 3}}}, "about_the_shells": "No symmetry was imposed on the runs. The approximate point group has those of the crystal's operations that keep the nearby atoms within 0.07 Å (0.2 Å in a flexible network, if its bonds match), and the main spins and their couplings within 15%, in HSE06 or on a mesh if one was run. Spins and tensors are averaged over it, since the supercell and its k-point often have less symmetry than the defect. Where they split like nuclei by more than that, the group found is too low. A shell is the nuclei of one element that lie about as far from the defect's middle and whose principal values match within about 5% of the largest, by symmetry or by chance. Its values are their mean, and its place, neighbours and axis are those of one of them. Only the defect's own atoms, those with the most spin and the most strongly coupled are given, and none that lies nearly as close to the defect's image in the next cell. The values are for one frozen structure, whose spin can be gathered on fewer atoms than ESR finds. A real centre that hops or tunnels between like distortions shows their average, and one on another of the host's sites may differ.", "approximate_point_group": "C2h", "shells": [{"nucleus": "⁷³Ge", "count": 1, "role": "the defect's own", "place_Å": "0.00 0.00 0.00", "from_the_nearest_atom_with_the_most_spin_Å": 2.03, "neighbours": "6 C at 2.01 to 2.03 Å", "spin_on_each_atom": {"HSE06": -0.009, "DD-PBE0": -0.002, "r²SCAN": -0.006, "PBEsol": 0.018}, "spin_in_its_sphere_in_HSE06": {"s": -0.016, "p": -0.042, "d": 0.053}, "isotropic_a_MHz": {"HSE06": 51.5, "DD-PBE0": 43.7, "r²SCAN": 43.7, "PBEsol": 24.5}, "axial_b_MHz": {"HSE06": 1.03, "DD-PBE0": 0.73, "r²SCAN": 0.81, "PBEsol": 0.2}, "principal_values_in_HSE06_MHz": [53.5, 51.4, 49.4], "quadrupole_coupling_eQVzz/h_MHz": {"HSE06": -21.7, "DD-PBE0": -22.2, "r²SCAN": -21.3, "PBEsol": -20.5}, "η_in_HSE06": 0.56}, {"nucleus": "¹³C", "count": 2, "role": "the one with the most spin in HSE06", "place_Å": "0.57 -1.38 1.38", "neighbours": "3 C at 1.51 to 1.53 Å and 1 Ge at 2.03 Å", "spin_on_each_atom": {"HSE06": 0.261, "DD-PBE0": 0.253, "r²SCAN": 0.249, "PBEsol": 0.195}, "spin_in_its_sphere_in_HSE06": {"s": 0.02, "p": 0.166}, "isotropic_a_MHz": {"HSE06": 110, "DD-PBE0": 103, "r²SCAN": 114, "PBEsol": 72.2}, "core's_part_of_a_in_HSE06_MHz": -34.3, "axial_b_MHz": {"HSE06": 30.2, "DD-PBE0": 29.3, "r²SCAN": 29.5, "PBEsol": 22.3}, "principal_values_in_HSE06_MHz": [170, 80.0, 79.4], "axis_of_b_in_HSE06": "0.58 -0.58 0.58"}, {"nucleus": "¹³C", "count": 4, "place_Å": "-1.35 -1.37 -0.57", "from_the_nearest_atom_with_the_most_spin_Å": 2.74, "neighbours": "3 C at 1.50 to 1.54 Å and 1 Ge at 2.01 Å", "spin_on_each_atom": {"HSE06": 0.055, "DD-PBE0": 0.053, "r²SCAN": 0.052, "PBEsol": 0.066}, "spin_in_its_sphere_in_HSE06": {"s": 0.004, "p": 0.035}, "isotropic_a_MHz": {"HSE06": 20.9, "DD-PBE0": 19.4, "r²SCAN": 20.1, "PBEsol": 23.4}, "core's_part_of_a_in_HSE06_MHz": -7.13, "axial_b_MHz": {"HSE06": 6.58, "DD-PBE0": 6.4, "r²SCAN": 6.37, "PBEsol": 7.45}, "principal_values_in_HSE06_MHz": [34.0, 14.4, 14.2], "axis_of_b_in_HSE06": "0.67 0.47 0.58"}, {"nucleus": "¹³C", "count": 2, "place_Å": "-0.45 3.11 -3.11", "from_the_nearest_atom_with_the_most_spin_Å": 2.46, "neighbours": "4 C at 1.54 to 1.56 Å", "spin_on_each_atom": {"HSE06": 0.017, "DD-PBE0": 0.016, "r²SCAN": 0.018, "PBEsol": 0.014}, "spin_in_its_sphere_in_HSE06": {"s": 0.002, "p": 0.011}, "isotropic_a_MHz": {"HSE06": 11.9, "DD-PBE0": 11.5, "r²SCAN": 13.6, "PBEsol": 9.02}, "core's_part_of_a_in_HSE06_MHz": -2.26, "axial_b_MHz": {"HSE06": 2.29, "DD-PBE0": 2.27, "r²SCAN": 2.43, "PBEsol": 1.89}, "principal_values_in_HSE06_MHz": [16.5, 9.71, 9.57], "axis_of_b_in_HSE06": "-0.50 0.61 -0.61"}, {"nucleus": "¹³C", "count": 4, "place_Å": "-2.25 1.34 -3.14", "from_the_nearest_atom_with_the_most_spin_Å": 2.43, "neighbours": "4 C at 1.53 to 1.55 Å", "spin_on_each_atom": {"HSE06": 0.017, "DD-PBE0": 0.017, "r²SCAN": 0.018, "PBEsol": 0.015}, "spin_in_its_sphere_in_HSE06": {"s": 0.002, "p": 0.012}, "isotropic_a_MHz": {"HSE06": 11.3, "DD-PBE0": 10.9, "r²SCAN": 12.6, "PBEsol": 8.33}, "core's_part_of_a_in_HSE06_MHz": -2.48, "axial_b_MHz": {"HSE06": 2.53, "DD-PBE0": 2.51, "r²SCAN": 2.7, "PBEsol": 2.11}, "principal_values_in_HSE06_MHz": [16.4, 8.83, 8.71], "axis_of_b_in_HSE06": "0.61 -0.49 0.62"}, {"nucleus": "¹³C", "count": 2, "place_Å": "0.42 2.20 -2.20", "from_the_nearest_atom_with_the_most_spin_Å": 1.53, "neighbours": "4 C at 1.53 to 1.56 Å", "spin_on_each_atom": {"HSE06": -0.002, "DD-PBE0": -0.001, "r²SCAN": -0.002, "PBEsol": 0.002}, "spin_in_its_sphere_in_HSE06": {"s": -0.001, "p": -0.005}, "isotropic_a_MHz": {"HSE06": -9.18, "DD-PBE0": -8.39, "r²SCAN": -9.26, "PBEsol": -5.72}, "core's_part_of_a_in_HSE06_MHz": 0.77, "axial_b_MHz": {"HSE06": 0.61, "DD-PBE0": 0.63, "r²SCAN": 0.6, "PBEsol": 0.62}, "principal_values_in_HSE06_MHz": [-10.1, -9.51, -7.97], "axis_of_b_in_HSE06": "0.12 -0.70 0.70"}, {"nucleus": "¹³C", "count": 4, "place_Å": "-1.38 0.45 -2.26", "from_the_nearest_atom_with_the_most_spin_Å": 1.51, "neighbours": "4 C at 1.51 to 1.56 Å", "spin_on_each_atom": {"HSE06": 0.003, "DD-PBE0": 0.004, "r²SCAN": 0.002, "PBEsol": 0.006}, "spin_in_its_sphere_in_HSE06": {"s": -0.001, "p": -0.001}, "isotropic_a_MHz": {"HSE06": -8.42, "DD-PBE0": -7.54, "r²SCAN": -8.28, "PBEsol": -4.52}, "core's_part_of_a_in_HSE06_MHz": -0.09, "axial_b_MHz": {"HSE06": 1.43, "DD-PBE0": 1.44, "r²SCAN": 1.52, "PBEsol": 1.26}, "principal_values_in_HSE06_MHz": [-10.0, -9.65, -5.57], "axis_of_b_in_HSE06": "0.79 0.09 0.60"}], "agreement_between_methods": {"about": "Each is against HSE06. The overlap is 1 − Σ|s − s′|/Σ(|s| + |s′|) over all atoms, and is 1 where their spins are the same. The counts and the mean are over the shells above that have a principal value of 5 MHz or more in HSE06, and the mean is of the changes' sizes, in the principal value whose axis lies nearest to that of HSE06's largest.", "DD-PBE0": {"overlap_of_the_atoms'_spins": 0.98, "shells_with_the_same_sign_of_a": "7 of 7", "same_strongest_shell": true, "mean_change_in_the_largest_principal_value_percent": 7}, "r²SCAN": {"overlap_of_the_atoms'_spins": 0.96, "shells_with_the_same_sign_of_a": "7 of 7", "same_strongest_shell": true, "mean_change_in_the_largest_principal_value_percent": 6}, "PBEsol": {"overlap_of_the_atoms'_spins": 0.85, "shells_with_the_same_sign_of_a": "7 of 7", "same_strongest_shell": true, "mean_change_in_the_largest_principal_value_percent": 31}}, "host_crystal": {"space_group": "Fd-3m", "primitive_cell_Å": ["0.0000 1.7799 -1.7799", "-1.7799 -1.7799 0.0000", "0.0000 1.7799 1.7799"], "supercell_matrix": [[-3, 0, 3], [-3, 0, -3], [-3, -6, -3]], "nearest_image_Å": 10.7}, "run_times": ["a rough start in PBEsol or PBEsol+U, an HSE06 relaxation, and the couplings in HSE06 and then in the three other methods, in VASP (215 atoms): 1,491 s on 16 vCPUs (AMD EPYC)."]}